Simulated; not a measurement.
{"series": "A film of polar (Pca2₁) Hf₀.₅Zr₀.₅O₂ (001), 8 cation planes thick, at the polar bulk's lattice, between two like electrodes, with Nb in place of the metal of the electrode's first plane at the top face", "what_changes": "both electrodes", "about": "These values are gathered from the members' own records, and the series may have further members that aren't given here. A pair of members is compared in the methods that have both. The methods disagree on it if two put it in opposite orders, each by more than any stated margin, and it's otherwise too close to tell if one is within that margin. Signs are counted likewise. A percentage is null where the mean size is within the margin. Agreement between methods doesn't show that they're right.", "quantities": [{"quantity": "the electron barrier at the top electrode, with the polarisation pointing towards it, with HSE06's band edges, in eV", "methods_and_checks": ["Each is a shorted, periodic stack at 0 K, relaxed in r²SCAN+rVV10 in VASP from one domain, with interfaces that the learned potential PET-MAD proposed. The other methods are single points on that structure. The electrodes are strained onto the film, by amounts and in cells that can differ between members. An alloy is one ordered arrangement. A stack with an electrode of pure Fe, Co or Ni has collinear spin, and any other has no spin, even if it's magnetic. A barrier is the distance from the Fermi level to the film's band edge, extrapolated to its outermost cations along the straight line of the electrostatic potential at its middle's atoms, whose slope is the field. In a polar (001) fluorite that line is fitted with a tail from each face, which falls to 31% a plane, so its field is the one that the middle would have without the faces' distortions. The values with HSE06's edges are r²SCAN+rVV10's, moved by HSE06's shift of the edge in the film's bulk, so for one bulk their changes are r²SCAN+rVV10's own. These ideal interfaces miss our marks against measured ones, which are rough, oxidised and full of defects. Our 52 barriers with HSE06's edges are a mean of 0.6 eV (28%) off, counting three that we couldn't calculate as wholly wrong, and their changes between electrodes 0.47 eV (94%), with 71% of signs right. In GaN the Fermi level always came out too near the valence band, by up to 1.2 eV. In our own tests, HSE06 in the whole stack differed from its edges alone by a mean of 0.15 eV, and by up to 0.7 (25%). An electrode twice as thick moved two stacks' barriers by up to 0.07 eV (3%), and Quantum ESPRESSO matched VASP's PBEsol barriers to a mean of 0.01 eV (under 1%). Faces of nearly the same energy can have very different barriers, and the search can miss a lower one. Between HfO₂, Hf₀.₅Zr₀.₅O₂ and ZrO₂ on one electrode, beyond the usual shift between those films, 30% of the barriers differed by over 0.25 eV (14% of their mean), and the worst by 2.5 eV, which can reverse the change on switching. So such a difference may come from the face that was found, and not from the film or electrode."], "members": [{"member": "Mo(110)", "note": "Its cell has 79 Å², with an electrode strained by up to 3%. The film is reconstructed at the face that the polarisation points towards, which can move a barrier by several tenths of an eV.", "HSE06's edges on r²SCAN+rVV10's line-up": 1.6}, {"member": "Ti-ended TiN(111)", "note": "Its cell has 79 Å², with an electrode strained by up to 1%. The film is reconstructed at the face that the polarisation points towards, which can move a barrier by several tenths of an eV.", "HSE06's edges on r²SCAN+rVV10's line-up": 2.25}, {"member": "W(110)", "note": "Its cell has 79 Å², with an electrode strained by up to 2%. The film is reconstructed at the face that the polarisation points towards, which can move a barrier by several tenths of an eV.", "HSE06's edges on r²SCAN+rVV10's line-up": 1.62}]}, {"quantity": "the electron barrier at the top electrode, with the polarisation pointing towards it, in eV", "methods_and_checks": ["Each is a shorted, periodic stack at 0 K, relaxed in r²SCAN+rVV10 in VASP from one domain, with interfaces that the learned potential PET-MAD proposed. The other methods are single points on that structure. The electrodes are strained onto the film, by amounts and in cells that can differ between members. An alloy is one ordered arrangement. A stack with an electrode of pure Fe, Co or Ni has collinear spin, and any other has no spin, even if it's magnetic. A barrier is the distance from the Fermi level to the film's band edge, extrapolated to its outermost cations along the straight line of the electrostatic potential at its middle's atoms, whose slope is the field. In a polar (001) fluorite that line is fitted with a tail from each face, which falls to 31% a plane, so its field is the one that the middle would have without the faces' distortions. These ideal interfaces miss our marks against measured ones, which are rough, oxidised and full of defects. Our 52 barriers with HSE06's edges are a mean of 0.6 eV (28%) off, counting three that we couldn't calculate as wholly wrong, and their changes between electrodes 0.47 eV (94%), with 71% of signs right. In GaN the Fermi level always came out too near the valence band, by up to 1.2 eV. In our own tests, HSE06 in the whole stack differed from its edges alone by a mean of 0.15 eV, and by up to 0.7 (25%). An electrode twice as thick moved two stacks' barriers by up to 0.07 eV (3%), and Quantum ESPRESSO matched VASP's PBEsol barriers to a mean of 0.01 eV (under 1%). Faces of nearly the same energy can have very different barriers, and the search can miss a lower one. Between HfO₂, Hf₀.₅Zr₀.₅O₂ and ZrO₂ on one electrode, beyond the usual shift between those films, 30% of the barriers differed by over 0.25 eV (14% of their mean), and the worst by 2.5 eV, which can reverse the change on switching. So such a difference may come from the face that was found, and not from the film or electrode."], "members": [{"member": "Mo(110)", "note": "Its cell has 79 Å², with an electrode strained by up to 3%. The film is reconstructed at the face that the polarisation points towards, which can move a barrier by several tenths of an eV.", "r²SCAN+rVV10": 1.18, "PBEsol": 1.0, "LDA": 0.95, "RPBE": 1.06, "TASK": 1.43}, {"member": "Ti-ended TiN(111)", "note": "Its cell has 79 Å², with an electrode strained by up to 1%. The film is reconstructed at the face that the polarisation points towards, which can move a barrier by several tenths of an eV.", "r²SCAN+rVV10": 1.83, "PBEsol": 1.6, "LDA": 1.55, "RPBE": 1.67, "TASK": 2.16}, {"member": "W(110)", "note": "Its cell has 79 Å², with an electrode strained by up to 2%. The film is reconstructed at the face that the polarisation points towards, which can move a barrier by several tenths of an eV.", "r²SCAN+rVV10": 1.2, "PBEsol": 1.01, "LDA": 0.96, "RPBE": 1.06, "TASK": 1.45}], "agreement": {"margin": 0.05, "all methods": {"on_each_member's_sign": {"agree": 3, "disagree": 0}, "on_each_pair's_order": {"agree": 2, "disagree": 0, "too_close_to_tell": 1}}, "PBEsol against r²SCAN+rVV10": {"on_each_member's_sign": {"agree": 3, "disagree": 0}, "on_each_pair's_order": {"agree": 2, "disagree": 0, "too_close_to_tell": 1}, "mean_difference": -0.2, "mean_absolute_difference_as_percent_of_the_mean_size": 14.3, "mean_absolute_difference_in_changes_between_members_as_percent_of_their_mean_size": 7.7}, "LDA against r²SCAN+rVV10": {"on_each_member's_sign": {"agree": 3, "disagree": 0}, "on_each_pair's_order": {"agree": 2, "disagree": 0, "too_close_to_tell": 1}, "mean_difference": -0.25, "mean_absolute_difference_as_percent_of_the_mean_size": 17.8, "mean_absolute_difference_in_changes_between_members_as_percent_of_their_mean_size": 7.7}, "RPBE against r²SCAN+rVV10": {"on_each_member's_sign": {"agree": 3, "disagree": 0}, "on_each_pair's_order": {"agree": 2, "disagree": 0, "too_close_to_tell": 1}, "mean_difference": -0.14, "mean_absolute_difference_as_percent_of_the_mean_size": 10.0, "mean_absolute_difference_in_changes_between_members_as_percent_of_their_mean_size": 6.2}, "TASK against r²SCAN+rVV10": {"on_each_member's_sign": {"agree": 3, "disagree": 0}, "on_each_pair's_order": {"agree": 2, "disagree": 0, "too_close_to_tell": 1}, "mean_difference": 0.277, "mean_absolute_difference_as_percent_of_the_mean_size": 19.7, "mean_absolute_difference_in_changes_between_members_as_percent_of_their_mean_size": 12.3}}}, {"quantity": "the electron barrier at the top electrode, with the polarisation pointing away from it, with HSE06's band edges, in eV", "methods_and_checks": ["Each is a shorted, periodic stack at 0 K, relaxed in r²SCAN+rVV10 in VASP from one domain, with interfaces that the learned potential PET-MAD proposed. The other methods are single points on that structure. The electrodes are strained onto the film, by amounts and in cells that can differ between members. An alloy is one ordered arrangement. A stack with an electrode of pure Fe, Co or Ni has collinear spin, and any other has no spin, even if it's magnetic. A barrier is the distance from the Fermi level to the film's band edge, extrapolated to its outermost cations along the straight line of the electrostatic potential at its middle's atoms, whose slope is the field. In a polar (001) fluorite that line is fitted with a tail from each face, which falls to 31% a plane, so its field is the one that the middle would have without the faces' distortions. The values with HSE06's edges are r²SCAN+rVV10's, moved by HSE06's shift of the edge in the film's bulk, so for one bulk their changes are r²SCAN+rVV10's own. These ideal interfaces miss our marks against measured ones, which are rough, oxidised and full of defects. Our 52 barriers with HSE06's edges are a mean of 0.6 eV (28%) off, counting three that we couldn't calculate as wholly wrong, and their changes between electrodes 0.47 eV (94%), with 71% of signs right. In GaN the Fermi level always came out too near the valence band, by up to 1.2 eV. In our own tests, HSE06 in the whole stack differed from its edges alone by a mean of 0.15 eV, and by up to 0.7 (25%). An electrode twice as thick moved two stacks' barriers by up to 0.07 eV (3%), and Quantum ESPRESSO matched VASP's PBEsol barriers to a mean of 0.01 eV (under 1%). Faces of nearly the same energy can have very different barriers, and the search can miss a lower one. Between HfO₂, Hf₀.₅Zr₀.₅O₂ and ZrO₂ on one electrode, beyond the usual shift between those films, 30% of the barriers differed by over 0.25 eV (14% of their mean), and the worst by 2.5 eV, which can reverse the change on switching. So such a difference may come from the face that was found, and not from the film or electrode."], "members": [{"member": "Mo(110)", "note": "Its cell has 79 Å², with an electrode strained by up to 3%. The film is reconstructed at the face that the polarisation points towards, which can move a barrier by several tenths of an eV.", "HSE06's edges on r²SCAN+rVV10's line-up": 1.47}, {"member": "Ti-ended TiN(111)", "note": "Its cell has 79 Å², with an electrode strained by up to 1%. The film is reconstructed at the face that the polarisation points towards, which can move a barrier by several tenths of an eV.", "HSE06's edges on r²SCAN+rVV10's line-up": 1.43}, {"member": "W(110)", "note": "Its cell has 79 Å², with an electrode strained by up to 2%. The film is reconstructed at the face that the polarisation points towards, which can move a barrier by several tenths of an eV.", "HSE06's edges on r²SCAN+rVV10's line-up": 1.59}]}, {"quantity": "the electron barrier at the top electrode, with the polarisation pointing away from it, in eV", "methods_and_checks": ["Each is a shorted, periodic stack at 0 K, relaxed in r²SCAN+rVV10 in VASP from one domain, with interfaces that the learned potential PET-MAD proposed. The other methods are single points on that structure. The electrodes are strained onto the film, by amounts and in cells that can differ between members. An alloy is one ordered arrangement. A stack with an electrode of pure Fe, Co or Ni has collinear spin, and any other has no spin, even if it's magnetic. A barrier is the distance from the Fermi level to the film's band edge, extrapolated to its outermost cations along the straight line of the electrostatic potential at its middle's atoms, whose slope is the field. In a polar (001) fluorite that line is fitted with a tail from each face, which falls to 31% a plane, so its field is the one that the middle would have without the faces' distortions. These ideal interfaces miss our marks against measured ones, which are rough, oxidised and full of defects. Our 52 barriers with HSE06's edges are a mean of 0.6 eV (28%) off, counting three that we couldn't calculate as wholly wrong, and their changes between electrodes 0.47 eV (94%), with 71% of signs right. In GaN the Fermi level always came out too near the valence band, by up to 1.2 eV. In our own tests, HSE06 in the whole stack differed from its edges alone by a mean of 0.15 eV, and by up to 0.7 (25%). An electrode twice as thick moved two stacks' barriers by up to 0.07 eV (3%), and Quantum ESPRESSO matched VASP's PBEsol barriers to a mean of 0.01 eV (under 1%). Faces of nearly the same energy can have very different barriers, and the search can miss a lower one. Between HfO₂, Hf₀.₅Zr₀.₅O₂ and ZrO₂ on one electrode, beyond the usual shift between those films, 30% of the barriers differed by over 0.25 eV (14% of their mean), and the worst by 2.5 eV, which can reverse the change on switching. So such a difference may come from the face that was found, and not from the film or electrode."], "members": [{"member": "Mo(110)", "note": "Its cell has 79 Å², with an electrode strained by up to 3%. The film is reconstructed at the face that the polarisation points towards, which can move a barrier by several tenths of an eV.", "r²SCAN+rVV10": 1.05, "PBEsol": 0.85, "LDA": 0.8, "RPBE": 0.9, "TASK": 1.33}, {"member": "Ti-ended TiN(111)", "note": "Its cell has 79 Å², with an electrode strained by up to 1%. The film is reconstructed at the face that the polarisation points towards, which can move a barrier by several tenths of an eV.", "r²SCAN+rVV10": 1.01, "PBEsol": 0.84, "LDA": 0.8, "RPBE": 0.88, "TASK": 1.24}, {"member": "W(110)", "note": "Its cell has 79 Å², with an electrode strained by up to 2%. The film is reconstructed at the face that the polarisation points towards, which can move a barrier by several tenths of an eV.", "r²SCAN+rVV10": 1.16, "PBEsol": 0.95, "LDA": 0.9, "RPBE": 1.01, "TASK": 1.45}], "agreement": {"margin": 0.05, "all methods": {"on_each_member's_sign": {"agree": 3, "disagree": 0}, "on_each_pair's_order": {"agree": 2, "disagree": 0, "too_close_to_tell": 1}}, "PBEsol against r²SCAN+rVV10": {"on_each_member's_sign": {"agree": 3, "disagree": 0}, "on_each_pair's_order": {"agree": 2, "disagree": 0, "too_close_to_tell": 1}, "mean_difference": -0.193, "mean_absolute_difference_as_percent_of_the_mean_size": 18.0, "mean_absolute_difference_in_changes_between_members_as_percent_of_their_mean_size": 26.7}, "LDA against r²SCAN+rVV10": {"on_each_member's_sign": {"agree": 3, "disagree": 0}, "on_each_pair's_order": {"agree": 2, "disagree": 0, "too_close_to_tell": 1}, "mean_difference": -0.24, "mean_absolute_difference_as_percent_of_the_mean_size": 22.4, "mean_absolute_difference_in_changes_between_members_as_percent_of_their_mean_size": 33.3}, "RPBE against r²SCAN+rVV10": {"on_each_member's_sign": {"agree": 3, "disagree": 0}, "on_each_pair's_order": {"agree": 2, "disagree": 0, "too_close_to_tell": 1}, "mean_difference": -0.143, "mean_absolute_difference_as_percent_of_the_mean_size": 13.4, "mean_absolute_difference_in_changes_between_members_as_percent_of_their_mean_size": 13.3}, "TASK against r²SCAN+rVV10": {"on_each_member's_sign": {"agree": 3, "disagree": 0}, "on_each_pair's_order": {"agree": 2, "disagree": 0, "too_close_to_tell": 1}, "mean_difference": 0.267, "mean_absolute_difference_as_percent_of_the_mean_size": 24.8, "mean_absolute_difference_in_changes_between_members_as_percent_of_their_mean_size": 40.0}}}, {"quantity": "the upward polarisation in the film's middle, as a share of the bulk's at the same strain, after relaxing from the upward state", "methods_and_checks": ["Each is a shorted, periodic stack at 0 K, relaxed in r²SCAN+rVV10 in VASP from one domain, with interfaces that the learned potential PET-MAD proposed. The other methods are single points on that structure. The electrodes are strained onto the film, by amounts and in cells that can differ between members. An alloy is one ordered arrangement. A stack with an electrode of pure Fe, Co or Ni has collinear spin, and any other has no spin, even if it's magnetic. The barriers' changes on switching also miss our mark. Eight are a mean of 0.7 eV (130%) from measured ones, which is worse than guessing no change. SrRuO₃'s screening length on BaTiO₃ is 2.1 and 3.4 times two measured ones. An electrode twice as thick moved two stacks' changes by 0.05 eV (14 and 10%). Faces of nearly the same energy can have very different barriers, and the search can miss a lower one. Between HfO₂, Hf₀.₅Zr₀.₅O₂ and ZrO₂ on one electrode, beyond the usual shift between those films, 30% of the barriers differed by over 0.25 eV (14% of their mean), and the worst by 2.5 eV, which can reverse the change on switching. So such a difference may come from the face that was found, and not from the film or electrode."], "members": [{"member": "Mo(110)", "note": "Its cell has 79 Å², with an electrode strained by up to 3%. The film is reconstructed at the face that the polarisation points towards, which can move a barrier by several tenths of an eV.", "r²SCAN+rVV10": 0.93}, {"member": "Ti-ended TiN(111)", "note": "Its cell has 79 Å², with an electrode strained by up to 1%. The film is reconstructed at the face that the polarisation points towards, which can move a barrier by several tenths of an eV.", "r²SCAN+rVV10": 1.13}, {"member": "W(110)", "note": "Its cell has 79 Å², with an electrode strained by up to 2%. The film is reconstructed at the face that the polarisation points towards, which can move a barrier by several tenths of an eV.", "r²SCAN+rVV10": 0.94}]}, {"quantity": "the downward polarisation in the film's middle, as a share of the bulk's at the same strain, after relaxing from the downward state", "methods_and_checks": ["Each is a shorted, periodic stack at 0 K, relaxed in r²SCAN+rVV10 in VASP from one domain, with interfaces that the learned potential PET-MAD proposed. The other methods are single points on that structure. The electrodes are strained onto the film, by amounts and in cells that can differ between members. An alloy is one ordered arrangement. A stack with an electrode of pure Fe, Co or Ni has collinear spin, and any other has no spin, even if it's magnetic. The barriers' changes on switching also miss our mark. Eight are a mean of 0.7 eV (130%) from measured ones, which is worse than guessing no change. SrRuO₃'s screening length on BaTiO₃ is 2.1 and 3.4 times two measured ones. An electrode twice as thick moved two stacks' changes by 0.05 eV (14 and 10%). Faces of nearly the same energy can have very different barriers, and the search can miss a lower one. Between HfO₂, Hf₀.₅Zr₀.₅O₂ and ZrO₂ on one electrode, beyond the usual shift between those films, 30% of the barriers differed by over 0.25 eV (14% of their mean), and the worst by 2.5 eV, which can reverse the change on switching. So such a difference may come from the face that was found, and not from the film or electrode."], "members": [{"member": "Mo(110)", "note": "Its cell has 79 Å², with an electrode strained by up to 3%. The film is reconstructed at the face that the polarisation points towards, which can move a barrier by several tenths of an eV.", "r²SCAN+rVV10": 1.08}, {"member": "Ti-ended TiN(111)", "note": "Its cell has 79 Å², with an electrode strained by up to 1%. The film is reconstructed at the face that the polarisation points towards, which can move a barrier by several tenths of an eV.", "r²SCAN+rVV10": 0.89}, {"member": "W(110)", "note": "Its cell has 79 Å², with an electrode strained by up to 2%. The film is reconstructed at the face that the polarisation points towards, which can move a barrier by several tenths of an eV.", "r²SCAN+rVV10": 1.14}]}, {"quantity": "the top electrode's electron barrier with the polarisation pointing away from it, less that with it pointing towards it, in eV", "methods_and_checks": ["Each is a shorted, periodic stack at 0 K, relaxed in r²SCAN+rVV10 in VASP from one domain, with interfaces that the learned potential PET-MAD proposed. The other methods are single points on that structure. The electrodes are strained onto the film, by amounts and in cells that can differ between members. An alloy is one ordered arrangement. A stack with an electrode of pure Fe, Co or Ni has collinear spin, and any other has no spin, even if it's magnetic. A barrier is the distance from the Fermi level to the film's band edge, extrapolated to its outermost cations along the straight line of the electrostatic potential at its middle's atoms, whose slope is the field. In a polar (001) fluorite that line is fitted with a tail from each face, which falls to 31% a plane, so its field is the one that the middle would have without the faces' distortions. A cubic electrode on a perovskite starts from one registry in both polarities, and otherwise each polarity has its own lowest interfaces. A change in their bonding can outweigh the imperfect screening, and reverse the sign. The barriers' changes on switching also miss our mark. Eight are a mean of 0.7 eV (130%) from measured ones, which is worse than guessing no change. SrRuO₃'s screening length on BaTiO₃ is 2.1 and 3.4 times two measured ones. An electrode twice as thick moved two stacks' changes by 0.05 eV (14 and 10%). Faces of nearly the same energy can have very different barriers, and the search can miss a lower one. Between HfO₂, Hf₀.₅Zr₀.₅O₂ and ZrO₂ on one electrode, beyond the usual shift between those films, 30% of the barriers differed by over 0.25 eV (14% of their mean), and the worst by 2.5 eV, which can reverse the change on switching. So such a difference may come from the face that was found, and not from the film or electrode."], "members": [{"member": "Mo(110)", "note": "Its cell has 79 Å², with an electrode strained by up to 3%. The film is reconstructed at the face that the polarisation points towards, which can move a barrier by several tenths of an eV.", "r²SCAN+rVV10": -0.13, "PBEsol": -0.15, "LDA": -0.15, "RPBE": -0.15, "TASK": -0.1}, {"member": "Ti-ended TiN(111)", "note": "Its cell has 79 Å², with an electrode strained by up to 1%. The film is reconstructed at the face that the polarisation points towards, which can move a barrier by several tenths of an eV.", "r²SCAN+rVV10": -0.82, "PBEsol": -0.76, "LDA": -0.74, "RPBE": -0.79, "TASK": -0.93}, {"member": "W(110)", "note": "Its cell has 79 Å², with an electrode strained by up to 2%. The film is reconstructed at the face that the polarisation points towards, which can move a barrier by several tenths of an eV.", "r²SCAN+rVV10": -0.04, "PBEsol": -0.06, "LDA": -0.06, "RPBE": -0.06, "TASK": 0.0}], "agreement": {"margin": 0.05, "all methods": {"on_each_member's_sign": {"agree": 2, "disagree": 0, "too_close_to_tell": 1}, "on_each_pair's_order": {"agree": 3, "disagree": 0}}, "PBEsol against r²SCAN+rVV10": {"on_each_member's_sign": {"agree": 2, "disagree": 0, "too_close_to_tell": 1}, "on_each_pair's_order": {"agree": 3, "disagree": 0}, "mean_difference": 0.00667, "mean_absolute_difference_as_percent_of_the_mean_size": 10.1, "mean_absolute_difference_in_changes_between_members_as_percent_of_their_mean_size": 10.3}, "LDA against r²SCAN+rVV10": {"on_each_member's_sign": {"agree": 2, "disagree": 0, "too_close_to_tell": 1}, "on_each_pair's_order": {"agree": 3, "disagree": 0}, "mean_difference": 0.0133, "mean_absolute_difference_as_percent_of_the_mean_size": 12.1, "mean_absolute_difference_in_changes_between_members_as_percent_of_their_mean_size": 12.8}, "RPBE against r²SCAN+rVV10": {"on_each_member's_sign": {"agree": 2, "disagree": 0, "too_close_to_tell": 1}, "on_each_pair's_order": {"agree": 3, "disagree": 0}, "mean_difference": -0.00333, "mean_absolute_difference_as_percent_of_the_mean_size": 7.1, "mean_absolute_difference_in_changes_between_members_as_percent_of_their_mean_size": 6.4}, "TASK against r²SCAN+rVV10": {"on_each_member's_sign": {"agree": 2, "disagree": 0, "too_close_to_tell": 1}, "on_each_pair's_order": {"agree": 3, "disagree": 0}, "mean_difference": -0.0133, "mean_absolute_difference_as_percent_of_the_mean_size": 18.2, "mean_absolute_difference_in_changes_between_members_as_percent_of_their_mean_size": 19.2}}}, {"quantity": "the top electrode's effective screening length, in Å", "methods_and_checks": ["Each is a shorted, periodic stack at 0 K, relaxed in r²SCAN+rVV10 in VASP from one domain, with interfaces that the learned potential PET-MAD proposed. The other methods are single points on that structure. The electrodes are strained onto the film, by amounts and in cells that can differ between members. An alloy is one ordered arrangement. A stack with an electrode of pure Fe, Co or Ni has collinear spin, and any other has no spin, even if it's magnetic. A barrier is the distance from the Fermi level to the film's band edge, extrapolated to its outermost cations along the straight line of the electrostatic potential at its middle's atoms, whose slope is the field. In a polar (001) fluorite that line is fitted with a tail from each face, which falls to 31% a plane, so its field is the one that the middle would have without the faces' distortions. The effective screening length is ε₀ times the barrier's change on switching, over the displacement field's. A cubic electrode on a perovskite starts from one registry in both polarities, and otherwise each polarity has its own lowest interfaces. A change in their bonding can outweigh the imperfect screening, and reverse the sign. The barriers' changes on switching also miss our mark. Eight are a mean of 0.7 eV (130%) from measured ones, which is worse than guessing no change. SrRuO₃'s screening length on BaTiO₃ is 2.1 and 3.4 times two measured ones. An electrode twice as thick moved two stacks' changes by 0.05 eV (14 and 10%). Faces of nearly the same energy can have very different barriers, and the search can miss a lower one. Between HfO₂, Hf₀.₅Zr₀.₅O₂ and ZrO₂ on one electrode, beyond the usual shift between those films, 30% of the barriers differed by over 0.25 eV (14% of their mean), and the worst by 2.5 eV, which can reverse the change on switching. So such a difference may come from the face that was found, and not from the film or electrode."], "members": [{"member": "Mo(110)", "note": "Its cell has 79 Å², with an electrode strained by up to 3%. The film is reconstructed at the face that the polarisation points towards, which can move a barrier by several tenths of an eV.", "r²SCAN+rVV10": -0.01}, {"member": "Ti-ended TiN(111)", "note": "Its cell has 79 Å², with an electrode strained by up to 1%. The film is reconstructed at the face that the polarisation points towards, which can move a barrier by several tenths of an eV.", "r²SCAN+rVV10": -0.065}, {"member": "W(110)", "note": "Its cell has 79 Å², with an electrode strained by up to 2%. The film is reconstructed at the face that the polarisation points towards, which can move a barrier by several tenths of an eV.", "r²SCAN+rVV10": -0.003}]}, {"quantity": "the built-in voltage, as the top's electron barrier less the bottom's at no displacement field, in V", "methods_and_checks": ["Each is a shorted, periodic stack at 0 K, relaxed in r²SCAN+rVV10 in VASP from one domain, with interfaces that the learned potential PET-MAD proposed. The other methods are single points on that structure. The electrodes are strained onto the film, by amounts and in cells that can differ between members. An alloy is one ordered arrangement. A stack with an electrode of pure Fe, Co or Ni has collinear spin, and any other has no spin, even if it's magnetic. A barrier is the distance from the Fermi level to the film's band edge, extrapolated to its outermost cations along the straight line of the electrostatic potential at its middle's atoms, whose slope is the field. In a polar (001) fluorite that line is fitted with a tail from each face, which falls to 31% a plane, so its field is the one that the middle would have without the faces' distortions. The four built-in voltages that we checked against measurements were a mean of 1.3 V (about 190%) off, and two had the wrong sign. Faces of nearly the same energy can have very different barriers, and the search can miss a lower one. Between HfO₂, Hf₀.₅Zr₀.₅O₂ and ZrO₂ on one electrode, beyond the usual shift between those films, 30% of the barriers differed by over 0.25 eV (14% of their mean), and the worst by 2.5 eV, which can reverse the change on switching. So such a difference may come from the face that was found, and not from the film or electrode."], "members": [{"member": "Mo(110)", "note": "Its cell has 79 Å², with an electrode strained by up to 3%. The film is reconstructed at the face that the polarisation points towards, which can move a barrier by several tenths of an eV.", "r²SCAN+rVV10": -0.46, "PBEsol": -0.41, "LDA": -0.42, "RPBE": -0.44, "TASK": -0.51}, {"member": "Ti-ended TiN(111)", "note": "Its cell has 79 Å², with an electrode strained by up to 1%. The film is reconstructed at the face that the polarisation points towards, which can move a barrier by several tenths of an eV.", "r²SCAN+rVV10": 0.69, "PBEsol": 0.62, "LDA": 0.6, "RPBE": 0.65, "TASK": 0.8}, {"member": "W(110)", "note": "Its cell has 79 Å², with an electrode strained by up to 2%. The film is reconstructed at the face that the polarisation points towards, which can move a barrier by several tenths of an eV.", "r²SCAN+rVV10": -0.52, "PBEsol": -0.46, "LDA": -0.45, "RPBE": -0.48, "TASK": -0.59}], "agreement": {"margin": 0.05, "all methods": {"on_each_member's_sign": {"agree": 3, "disagree": 0}, "on_each_pair's_order": {"agree": 2, "disagree": 0, "too_close_to_tell": 1}}, "PBEsol against r²SCAN+rVV10": {"on_each_member's_sign": {"agree": 3, "disagree": 0}, "on_each_pair's_order": {"agree": 2, "disagree": 0, "too_close_to_tell": 1}, "mean_difference": 0.0133, "mean_absolute_difference_as_percent_of_the_mean_size": 10.8, "mean_absolute_difference_in_changes_between_members_as_percent_of_their_mean_size": 10.7}, "LDA against r²SCAN+rVV10": {"on_each_member's_sign": {"agree": 3, "disagree": 0}, "on_each_pair's_order": {"agree": 2, "disagree": 0, "too_close_to_tell": 1}, "mean_difference": 0.00667, "mean_absolute_difference_as_percent_of_the_mean_size": 12.0, "mean_absolute_difference_in_changes_between_members_as_percent_of_their_mean_size": 13.2}, "RPBE against r²SCAN+rVV10": {"on_each_member's_sign": {"agree": 3, "disagree": 0}, "on_each_pair's_order": {"agree": 2, "disagree": 0, "too_close_to_tell": 1}, "mean_difference": 0.00667, "mean_absolute_difference_as_percent_of_the_mean_size": 6.0, "mean_absolute_difference_in_changes_between_members_as_percent_of_their_mean_size": 6.6}, "TASK against r²SCAN+rVV10": {"on_each_member's_sign": {"agree": 3, "disagree": 0}, "on_each_pair's_order": {"agree": 3, "disagree": 0}, "mean_difference": -0.00333, "mean_absolute_difference_as_percent_of_the_mean_size": 13.8, "mean_absolute_difference_in_changes_between_members_as_percent_of_their_mean_size": 14.9}}}, {"quantity": "the energy polarised upwards less downwards, in J/m²", "methods_and_checks": ["Each is a shorted, periodic stack at 0 K, relaxed in r²SCAN+rVV10 in VASP from one domain, with interfaces that the learned potential PET-MAD proposed. The other methods are single points on that structure. The electrodes are strained onto the film, by amounts and in cells that can differ between members. An alloy is one ordered arrangement. A stack with an electrode of pure Fe, Co or Ni has collinear spin, and any other has no spin, even if it's magnetic. These energies have no measured values to be checked against. Faces of nearly the same energy can have very different barriers, and the search can miss a lower one. Between HfO₂, Hf₀.₅Zr₀.₅O₂ and ZrO₂ on one electrode, beyond the usual shift between those films, 30% of the barriers differed by over 0.25 eV (14% of their mean), and the worst by 2.5 eV, which can reverse the change on switching. So such a difference may come from the face that was found, and not from the film or electrode."], "members": [{"member": "Mo(110)", "note": "Its cell has 79 Å², with an electrode strained by up to 3%. The film is reconstructed at the face that the polarisation points towards, which can move a barrier by several tenths of an eV.", "r²SCAN+rVV10": 0.43, "PBEsol": 0.35, "LDA": 0.33, "RPBE": 0.39}, {"member": "Ti-ended TiN(111)", "note": "Its cell has 79 Å², with an electrode strained by up to 1%. The film is reconstructed at the face that the polarisation points towards, which can move a barrier by several tenths of an eV.", "r²SCAN+rVV10": -0.42, "PBEsol": -0.33, "LDA": -0.23, "RPBE": -0.51}, {"member": "W(110)", "note": "Its cell has 79 Å², with an electrode strained by up to 2%. The film is reconstructed at the face that the polarisation points towards, which can move a barrier by several tenths of an eV.", "r²SCAN+rVV10": 0.72, "PBEsol": 0.62, "LDA": 0.58, "RPBE": 0.67}], "agreement": {"margin": 0.03, "all methods": {"on_each_member's_sign": {"agree": 3, "disagree": 0}, "on_each_pair's_order": {"agree": 3, "disagree": 0}}, "PBEsol against r²SCAN+rVV10": {"on_each_member's_sign": {"agree": 3, "disagree": 0}, "on_each_pair's_order": {"agree": 3, "disagree": 0}, "mean_difference": -0.03, "mean_absolute_difference_as_percent_of_the_mean_size": 17.2, "mean_absolute_difference_in_changes_between_members_as_percent_of_their_mean_size": 16.7}, "LDA against r²SCAN+rVV10": {"on_each_member's_sign": {"agree": 3, "disagree": 0}, "on_each_pair's_order": {"agree": 3, "disagree": 0}, "mean_difference": -0.0167, "mean_absolute_difference_as_percent_of_the_mean_size": 27.4, "mean_absolute_difference_in_changes_between_members_as_percent_of_their_mean_size": 28.9}, "RPBE against r²SCAN+rVV10": {"on_each_member's_sign": {"agree": 3, "disagree": 0}, "on_each_pair's_order": {"agree": 3, "disagree": 0}, "mean_difference": -0.06, "mean_absolute_difference_as_percent_of_the_mean_size": 11.5, "mean_absolute_difference_in_changes_between_members_as_percent_of_their_mean_size": 4.4}}}]}